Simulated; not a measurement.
{"conductor": "Mo (bcc)", "grain_boundary": "asymmetric 40.5° boundary (5 -14 3)/(-5 -13 6) (Σ23)", "guest": "C", "series": ["One C atom in each repeat of the asymmetric 40.5° boundary (5 -14 3)/(-5 -13 6) (Σ23) of Mo (bcc)"], "method_of_the_energies": "Plane-wave PAW DFT in our DFT code, at 0 K, without vibrations or spin–orbit coupling. The periodic cell has 288 atoms, and two boundaries about 15 Å apart, which an inversion makes alike. r²SCAN relaxed its atoms (to 0.015 eV/Å, on a coarser mesh, and without the program's test for saddles) and its third vector. The energies are single points on a mesh of 14 k-points in the whole zone, in a single layer along the normal, with a Gaussian smearing of 0.15 eV extrapolated to none, and with the search for lower electronic states on. Those in PBEsol and RPBE are on r²SCAN's structures, scaled evenly to each method's own bulk volume. The plane waves fade out smoothly around 540 eV in r²SCAN, 510 eV in PBEsol and 510 eV in RPBE. The segregation energy is the cost of moving the guest to the boundary from the perfect crystal, so a negative one favours the boundary. In the perfect crystal the guest has the lowest of 2 forms that r²SCAN relaxed, in holes that a learned potential proposed or in an atom's place. That cell is fixed, and has 144 sites and 64 k-points. Any of the host's atoms that are gained or lost count at the bulk's energy. The clean boundary has the same cutoffs and k-points.", "method_of_the_resistance": "Landauer transmission at zero bias between two semi-infinite perfect crystals, from plane-wave PAW DFT in our DFT code, in r²SCAN, PBEsol and LAK (the meta-GGA of Lebeda, Aschebrock and Kümmel), all on one structure. The junction's potential comes from a slab of 433 atoms, with about 15 Å or more of each crystal, k-points that span 38 Å or more, a Gaussian smearing of 0.1 eV and no search for lower electronic states. Each crystal's potential comes from a bulk run of its own. The plane waves fade out smoothly around 540 eV in r²SCAN, 510 eV in PBEsol and 570 eV in LAK. The conductance per area, G, is averaged over the electrons' energies at 300 K, with the atoms at rest, and is summed over 42 inequivalent k-points in r²SCAN, on a fixed mesh of 10×8. With G₁ and G₂ the perfect crystals' ballistic conductances, the specific resistance is 1/G − (1/G₁ + 1/G₂)/2, a formula that takes the arriving electrons' directions to be randomised. 1 fΩ m² is 10⁻¹⁵ Ω m². The junction is one boundary of the periodic cell, cut midway to the next on each side, and not relaxed again. The program's second, refined self-consistent run was left out.", "structure_found_by": "The clean boundary is the lowest that r²SCAN relaxed after a search on learned potentials. The learned potential PET-MAD relaxed one C atom in each of 262 of the boundary's holes, which gave 82 unlike sites that lie within 4 Å of its plane and beside a disturbed atom. This series takes that potential's three lowest, and others spread evenly over its ranks. This one was number 8 from the lowest, and r²SCAN relaxed it, with no annealing. The guests repeat with the cell.", "tests": "For three lone O and C atoms at such boundaries in Ru and Cu, finer meshes at the boundary changed the segregation energy by at most 0.025 eV (2.5%). A finer sum over k-points, with 15 Å of each crystal in place of 11, changed the added resistance by at most 3% of itself. Thicker grains weren't tested with a guest. Without one, grains about 1.7 times as thick changed the resistance by 7% in MoSi2, by 4% in Cu and by under 2% in seven other conductors. On 15 ordered grain boundaries in 11 conductors, 25 Å of each crystal in the slab changed the resistance by at most 0.5%. As a second code, SIESTA with TBtrans repeated 21 of our smaller general boundaries and faults in PBEsol, on the same structures and by the same formula. Of those, 9 had guests, and all were drawn at random. Our DFT code's whole resistance differed from SIESTA's by a median 0.9%, and by at most 19%.", "lab_check": "We found no usable measurement of what a known amount of an impurity adds to a boundary's resistance. On elemental metals' clean boundaries this method missed its lab check, as in earlier studies, since real polycrystals resisted up to several times as much. These energies haven't been compared with measurements.", "geometry": {"chosen": "At random, from the boundaries with unlike planes on the two sides that fit a small periodic cell, are turned by over 15° and lie over 10° from a symmetric one, leaving out those near Σ3 to Σ11. It stands for a general boundary, but isn't a draw from a real film's.", "lower grain": {"plane": "(5 -14 3)", "along_x": "[-1 -1 -3]"}, "upper grain": {"plane": "(-5 -13 6)", "along_x": "[-1 -1 -3]"}, "disorientation_deg": 40.5, "that_smallest_equivalent_rotation's_axis_from_the_boundary's_normal_deg": 90, "sigma": 23, "largest_strain_of_either_grain_in_the_plane_percent": 0.0, "r²SCAN_lattice_constants_A": [3.151, 3.151, 3.151]}, "guests_per_nm2": 0.66, "segregation_energy_eV": {"r²SCAN": -1.98, "PBEsol": -1.95, "RPBE": -1.86}, "resistance": {"r²SCAN": {"specific_resistance_fOhm_m2": 1.0, "conductance_per_fOhm_m2": 0.5479, "perfect_crystal's_ballistic_conductance_per_fOhm_m2": {"lower grain": 1.23, "upper grain": 1.21}, "percent_of_channels_reflected": {"lower grain": 55.4, "upper grain": 54.7}, "percent_that_must_reflect_for_want_of_a_channel_at_the_same_wavevector_of_this_cell": {"lower grain": 4.0, "upper grain": 3.0}, "change_in_the_resistance_on_every_other_k_point_percent": 1.2}, "PBEsol": {"specific_resistance_fOhm_m2": 0.964, "conductance_per_fOhm_m2": 0.5681, "perfect_crystal's_ballistic_conductance_per_fOhm_m2": {"lower grain": 1.26, "upper grain": 1.25}, "percent_of_channels_reflected": {"lower grain": 55.0, "upper grain": 54.5}, "percent_that_must_reflect_for_want_of_a_channel_at_the_same_wavevector_of_this_cell": {"lower grain": 4.0, "upper grain": 3.0}, "change_in_the_resistance_on_every_other_k_point_percent": 0.3}, "LAK": {"specific_resistance_fOhm_m2": 1.06, "conductance_per_fOhm_m2": 0.5238, "perfect_crystal's_ballistic_conductance_per_fOhm_m2": {"lower grain": 1.18, "upper grain": 1.16}, "percent_of_channels_reflected": {"lower grain": 55.7, "upper grain": 54.9}, "percent_that_must_reflect_for_want_of_a_channel_at_the_same_wavevector_of_this_cell": {"lower grain": 4.0, "upper grain": 3.0}, "change_in_the_resistance_on_every_other_k_point_percent": 1.2}}, "its_range_across_methods_as_percent_of_their_mean": 9.1, "resistivity_that_one_such_boundary_across_a_line_every_10_nm_would_add_uOhm_cm": {"r²SCAN": 10.0, "PBEsol": 9.64, "LAK": 10.6}, "the_clean_boundary": {"r²SCAN_energy_J_m2": 2.13, "specific_resistance_fOhm_m2": {"r²SCAN": 0.928, "PBEsol": 0.891, "LAK": 0.975}}, "added_resistance": {"fOhm_m2": {"r²SCAN": 0.076, "PBEsol": 0.073, "LAK": 0.081}, "as_percent_of_the_clean": {"r²SCAN": 8.2, "PBEsol": 8.2, "LAK": 8.3}, "agreement": "Every method has the resistance rise.", "fOhm_m2_on_every_other_k_point": {"r²SCAN": 0.078, "PBEsol": 0.073, "LAK": 0.083}}, "the_boundary": {"about": "In r²SCAN, against the perfect crystal with as many atoms. An atom is disturbed if its dozen or so nearest neighbours lie, as a root mean square, over 0.27 Å from their places on either side. Those counts, the distances and the holes are of the host's atoms alone. A guest's neighbours reach to 1.25 times its shortest bond to another element, allowing for the atoms' sizes.", "guests": [{"height_over_the_boundary's_plane_A": -0.8, "neighbours_A": [["Mo", 2.03], ["Mo", 2.09], ["Mo", 2.1], ["Mo", 2.1], ["Mo", 2.1], ["Mo", 2.12]], "Voronoi_volume_A3": 9.3, "Bader_charge_e": -1.56}], "the_guest_in_the_bulk": {"sort": "an added atom", "neighbours_A": [["Mo", 1.95], ["Mo", 1.95], ["Mo", 2.18], ["Mo", 2.18], ["Mo", 2.18], ["Mo", 2.18]], "Voronoi_volume_A3": 9.2, "Bader_charge_e": -1.56}, "farthest_that_a_host_atom_moved_A": 0.18, "with_the_guests": {"repeat's_area_A2": 150.6, "excess_volume_A3_per_A2": 0.28, "disturbed_atoms_per_nm2": 34.5, "thickness_of_their_layer_A": 5.7, "change_in_pairs_within_3.8_A_per_nm2": {"Mo–Mo": -10.0}, "shortest_distances_A": {"Mo–Mo": {"here": 2.44, "in_the_bulk": 2.73}}, "roomiest_hole's_distance_to_its_atoms_A": {"here": 2.15, "in_the_bulk": 1.76}}, "clean": {"repeat's_area_A2": 150.6, "excess_volume_A3_per_A2": 0.23, "disturbed_atoms_per_nm2": 34.5, "thickness_of_their_layer_A": 5.6, "change_in_pairs_within_3.8_A_per_nm2": {"Mo–Mo": -10.6}, "shortest_distances_A": {"Mo–Mo": {"here": 2.42, "in_the_bulk": 2.73}}, "roomiest_hole's_distance_to_its_atoms_A": {"here": 2.12, "in_the_bulk": 1.76}}}, "structure": {"repeat_in_the_plane_A": [[10.4499, 0.0, 0.0], [0.95, 14.4074, 0.0]], "lower_crystal": {"fills_the_heights_below_A": 0.0, "vectors_A": [[-5.225, 0.0, 0.0], [-0.95, -14.4074, 0.0], [0.475, -5.1992, 0.2078]], "atoms_A": [["Mo", 10.687, 9.803, -0.104]]}, "atoms_between_A": [["Mo", 0.702, 4.62, 0.05], ["Mo", 5.929, 4.62, 0.059], ["Mo", 2.143, 13.806, 0.333], ["Mo", 7.367, 13.805, 0.338], ["Mo", 2.614, 8.61, 0.537], ["Mo", 7.84, 8.609, 0.544], ["Mo", 3.085, 3.423, 0.684], ["Mo", 8.312, 3.424, 0.694], ["Mo", 4.515, 12.608, 0.96], ["Mo", 9.739, 12.609, 0.972], ["Mo", 4.991, 7.424, 1.161], ["Mo", 10.216, 7.424, 1.164], ["Mo", 5.464, 2.236, 1.306], ["Mo", 0.231, 2.236, 1.309], ["Mo", 6.889, 11.414, 1.608], ["Mo", 1.666, 11.415, 1.608], ["Mo", 2.134, 6.245, 1.753], ["Mo", 7.36, 6.241, 1.759], ["Mo", 2.618, 1.027, 1.94], ["Mo", 7.845, 1.029, 1.952], ["Mo", 4.033, 10.228, 2.23], ["Mo", 9.26, 10.231, 2.237], ["Mo", 4.513, 5.059, 2.368], ["Mo", 9.734, 5.062, 2.372], ["Mo", 5.94, 14.24, 2.575], ["Mo", 11.159, 14.238, 2.58], ["Mo", 1.193, 9.049, 2.871], ["Mo", 6.418, 9.047, 2.871], ["Mo", 1.646, 3.876, 2.917], ["Mo", 6.885, 3.869, 2.953], ["Mo", 3.098, 13.029, 3.266], ["Mo", 8.325, 13.037, 3.27], ["Mo", 3.554, 7.873, 3.449], ["Mo", 8.777, 7.871, 3.454], ["Mo", 4.058, 2.664, 3.558], ["Mo", 9.278, 2.666, 3.587], ["Mo", 5.441, 11.855, 3.88], ["Mo", 10.662, 11.857, 3.889], ["Mo", 5.954, 6.673, 4.071], ["Mo", 0.723, 6.671, 4.074], ["Mo", 1.187, 1.457, 4.175], ["Mo", 6.441, 1.478, 4.184], ["Mo", 2.616, 10.667, 4.536], ["Mo", 7.839, 10.676, 4.536], ["Mo", 3.065, 5.509, 4.643], ["Mo", 8.286, 5.482, 4.661], ["Mo", 3.597, 0.253, 4.833], ["Mo", 8.822, 0.264, 4.86], ["Mo", 4.98, 9.505, 5.146], ["Mo", 10.204, 9.508, 5.149], ["Mo", 5.464, 4.291, 5.26], ["Mo", 10.667, 4.303, 5.261], ["Mo", 6.883, 13.503, 5.453], ["Mo", 1.659, 13.48, 5.454], ["Mo", 2.55, 3.151, 5.622], ["Mo", 7.837, 3.122, 5.778], ["Mo", 7.348, 8.283, 5.833], ["Mo", 2.12, 8.281, 5.836], ["Mo", 9.753, 7.101, 6.234], ["Mo", 4.531, 7.096, 6.238], ["Mo", 3.982, 12.364, 6.376], ["Mo", 9.198, 12.381, 6.387], ["Mo", 4.992, 1.889, 6.461], ["Mo", 10.233, 1.885, 6.478], ["Mo", 6.279, 11.137, 6.757], ["Mo", 1.05, 11.13, 6.765], ["Mo", 2.305, 0.761, 7.075], ["Mo", 7.493, 0.816, 7.111], ["Mo", 6.812, 5.92, 7.156], ["Mo", 1.591, 5.9, 7.162], ["Mo", 8.8, 9.878, 7.403], ["Mo", 3.584, 9.876, 7.405], ["C", 3.293, 2.563, 7.487], ["Mo", 3.966, 4.55, 7.509], ["Mo", 9.13, 4.578, 7.535], ["Mo", 11.236, 13.969, 7.794], ["Mo", 6.045, 13.918, 7.806], ["Mo", 6.684, 3.203, 8.051], ["Mo", 1.365, 3.23, 8.055], ["Mo", 6.02, 9.013, 8.276], ["Mo", 0.789, 9.007, 8.278], ["Mo", 9.371, 6.986, 8.669], ["Mo", 4.143, 6.993, 8.678], ["Mo", 2.262, 11.74, 8.942], ["Mo", 7.49, 11.736, 8.962], ["Mo", 9.245, 2.047, 9.227], ["Mo", 8.783, 13.991, 9.229], ["Mo", 3.539, 13.995, 9.249], ["Mo", 4.019, 2.041, 9.311], ["Mo", 5.416, 4.507, 9.703], ["Mo", 10.61, 4.533, 9.729], ["Mo", 6.806, 6.721, 9.837], ["Mo", 1.589, 6.724, 9.843], ["Mo", 9.865, 11.241, 9.902], ["Mo", 4.636, 11.251, 9.909], ["Mo", 8.325, 8.966, 9.962], ["Mo", 3.101, 8.968, 9.963], ["Mo", 5.975, 13.608, 10.405], ["Mo", 11.198, 13.605, 10.406], ["Mo", 1.16, 1.567, 10.449], ["Mo", 6.413, 1.548, 10.458], ["Mo", 7.84, 3.865, 10.727], ["Mo", 2.597, 3.868, 10.77], ["Mo", 3.987, 6.169, 11.12], ["Mo", 9.209, 6.18, 11.127], ["Mo", 10.672, 8.499, 11.189], ["Mo", 5.447, 8.496, 11.19], ["Mo", 1.698, 10.76, 11.33], ["Mo", 6.92, 10.758, 11.332], ["Mo", 8.347, 13.093, 11.607], ["Mo", 3.115, 13.094, 11.613], ["Mo", 8.786, 1.05, 11.763], ["Mo", 3.556, 1.035, 11.805], ["Mo", 4.978, 3.336, 12.057], ["Mo", 10.195, 3.336, 12.059], ["Mo", 6.405, 5.674, 12.311], ["Mo", 1.179, 5.685, 12.319], ["Mo", 2.606, 7.991, 12.479], ["Mo", 7.828, 7.992, 12.481], ["Mo", 9.287, 10.3, 12.598], ["Mo", 4.063, 10.302, 12.599], ["Mo", 10.698, 12.596, 12.788], ["Mo", 5.476, 12.593, 12.793], ["Mo", 5.95, 0.537, 13.021], ["Mo", 0.718, 0.537, 13.024], ["Mo", 7.351, 2.837, 13.238], ["Mo", 2.124, 2.841, 13.24], ["Mo", 8.775, 5.153, 13.522], ["Mo", 3.556, 5.155, 13.528], ["Mo", 4.976, 7.488, 13.719], ["Mo", 10.204, 7.49, 13.722], ["Mo", 1.191, 9.793, 13.872], ["Mo", 6.418, 9.793, 13.874], ["Mo", 7.849, 12.106, 14.047], ["Mo", 2.625, 12.106, 14.05], ["Mo", 8.328, 0.039, 14.276], ["Mo", 3.102, 0.039, 14.283], ["Mo", 9.735, 2.339, 14.508], ["Mo", 4.51, 2.342, 14.52], ["Mo", 0.711, 4.659, 14.765], ["Mo", 5.935, 4.659, 14.765], ["Mo", 7.358, 6.98, 14.971], ["Mo", 2.134, 6.982, 14.974], ["Mo", 3.562, 9.292, 15.134], ["Mo", 8.785, 9.292, 15.136]], "upper_crystal": {"fills_the_heights_above_A": 15.239, "vectors_A": [[-5.225, 0.0, 0.0], [-0.95, -14.4074, 0.0], [1.425, 2.3177, 0.2078]], "atoms_A": [["Mo", 8.786, 9.292, 15.135]]}}, "run_times": ["relaxations of the guest in the boundary's holes, on the learned potential PET-MAD (288 atoms): 974 s on 32 vCPUs (AMD EPYC).", "r²SCAN relaxation of the boundary with its guest, in our DFT code (288 atoms): 23 s on one H200.", "r²SCAN single points of the grains' perfect crystals, in our DFT code, 2 runs (1 atoms): 8 to 12 s each on one H200.", "r²SCAN relaxation of the clean boundary, in our DFT code (286 atoms): 16 s on one H200.", "relaxations of the guest in the perfect crystal's holes, on the learned potential PET-MAD (145 atoms): 44 s on 32 vCPUs (AMD EPYC).", "r²SCAN relaxation of the guest in the perfect crystal, in our DFT code, 2 runs (144 to 145 atoms): 14 to 24 s each on one H200.", "r²SCAN single point of the perfect supercell, in our DFT code, 2 runs (144 atoms): 8 to 79 s each on one H200.", "r²SCAN single point of the guest in the perfect crystal, in our DFT code (145 atoms): 89 s on one H200.", "PBEsol relaxation of the bulk, in our DFT code (1 atoms): 7 s on 16 vCPUs (AMD EPYC).", "PBEsol single point of the guest in the perfect crystal, in our DFT code (145 atoms): 55 s on one H200.", "PBEsol single point of the perfect supercell, in our DFT code (144 atoms): 38 s on one H200.", "RPBE relaxation of the bulk, in our DFT code (1 atoms): 9 s on 16 vCPUs (AMD EPYC).", "RPBE single point of the guest in the perfect crystal, in our DFT code (145 atoms): 60 s on one H100.", "RPBE single point of the perfect supercell, in our DFT code (144 atoms): 38 s on one H200.", "r²SCAN single point of the bicrystal with its guests, in our DFT code (288 atoms): 164 s on one H200.", "PBEsol single point of the bicrystal with its guests, in our DFT code (288 atoms): 86 s on one H200.", "PBEsol single points of the grains' perfect crystals, in our DFT code (1 atoms): 18 s on one H200.", "RPBE single point of the bicrystal with its guests, in our DFT code (288 atoms): 92 s on one H200.", "RPBE single points of the grains' perfect crystals, in our DFT code (1 atoms): 10 s on one H200.", "r²SCAN single point of the bicrystal, in our DFT code (286 atoms): 163 s on one H200.", "PBEsol single point of the bicrystal, in our DFT code (286 atoms): 86 s on one H200.", "RPBE single point of the bicrystal, in our DFT code (286 atoms): 91 s on one H200.", "r²SCAN transmission in our DFT code, 2 runs (432 to 433 atoms): 542 to 554 s each on one H200.", "PBEsol transmission in our DFT code, 2 runs (432 to 433 atoms): 505 to 567 s each on one H200.", "LAK transmission in our DFT code, 2 runs (432 to 433 atoms): 610 to 612 s each on one H200.", "r²SCAN relaxation of the boundary with its guests taken out again, in our DFT code (286 atoms): 27 s on one H200."]}